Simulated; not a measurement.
{"formula": "Sc3Ag2Sn", "space_group": "Cmmm", "property": "optical response and colour of a metal", "method": {"name": "r²SCAN", "program": "dft", "known_error": "In our tests on 21 metals, its reflectance near 633 nm missed the measured one by 4 percentage points in the median, but by 19 to 28 in copper, TiN and AuAl₂, and in an earlier test by 38 in VN."}, "notes": ["The spectrum is that of independent particles, without local fields or spin–orbit coupling. The free electrons' damping isn't calculated, but taken as 0.1 eV. The transitions between bands are smeared by 0.1 eV, and their lifetimes, which would smooth peaks and dips, are left out.", "A reflectance is a flat surface's at normal incidence, and the colour is that of its mirror reflection in daylight. They and ε are means over polarisations. The film is free-standing and has that mean ε, and the sunlight is AM1.5G. The sphere is far smaller than the wavelength, and a value for a range is a mean over photon energy.", "r²SCAN puts the filled d bands of Ag too high, so any transitions from them begin too low, in a true metal by some tenths of an eV.", "The lowest plasmon is taken as the first energy at which ε₁ rises through zero with an ε₂ under 2, or under 5 if that zero is sharp. The strongest peak of energy loss can lie far higher. Over 8 eV ε₁ often grazes zero, so the plasmon can be many eV wide, and another zero could have counted. Its energy hasn't been tested against measurement."], "structure": {"cell": {"a": 4.742, "b": 14.336, "c": 3.682}, "sites": [["Sc", "2a", 0, 0, 0], ["Sc", "4i", 0, 0.3297, 0], ["Ag", "4j", 0, 0.1697, 0.5], ["Sn", "2c", 0.5, 0, 0.5]], "relaxed_in": "r²SCAN", "starting_structure": "a calculated one from the Alexandria database"}, "values": {"unscreened_plasma_energy_of_free_electrons_eV": 3.96, "polarisation_of_plasmon_and_onset": "none, as they are those of the mean ε", "lowest_plasmon_eV": 12.74, "interband_onset_eV": null, "reflectance_percent": {"450 nm": 40, "550 nm": 45, "633 nm": 46, "650 nm": 47}, "permittivity_at_633_nm": {"ε1": 0.87, "ε2": 13}, "interband_ε2": {"0.5 eV": 29, "0.75 eV": 22, "1 eV": 17, "1.25 eV": 17, "1.5 eV": 16, "2 eV": 13, "3 eV": 8.8, "5 eV": 7.8}, "colour_CIELAB": {"L*": 73, "a*": -2, "b*": 5, "C*": 5}, "sunlight_absorbed_by_an_opaque_piece_percent": 49, "daylight_through_a_10_nm_film_percent": 34, "width_of_hyperbolic_range_eV": 0.0, "absorption_of_a_small_sphere_in_water_um2_per_um3": {"400 to 700 nm": 20, "700 to 1350 nm": 8.3}, "mean_interband_ε2_from_800_to_2500_nm": 19}, "ground_state": {"method": "r²SCAN", "program": "dft", "energy_above_hull_meV_per_atom": 93, "magnetic_order": "none"}, "notes_on_the_results": {"notes": ["The free electrons' plasma energy is 3.96 eV (3.9 along a, 4.0 along b and 3.9 along c). The mean ε₁ first rises through zero at 1.38 eV, but with an ε₂ of 17 that is too damped to count as a plasmon. The lowest zero that is sharp, or has little loss, is the plasmon at 12.74 eV.", "The mean ε₂ of the transitions between bands is already over 1 at 0.3 eV, the lowest energy that is looked at, so no onset is given. A clear window, in which it stays under 1 just above the plasmon, is looked for only where the plasmon lies under 5 eV.", "The absorption of a small sphere of it in water has no strong, clear peak between 0.5 and 5 eV, but rises to 58 μm² per μm³ by 5 eV. The sphere's plasmon needs ε₁ near −3.5 and a small ε₂.", "From 1.19 eV to 1.58 eV, ε₁ is negative for one polarisation and positive for another, and that is the widest of several such stretches. But to count as hyperbolic it has to be larger in size than ε₂ in both, and no such range is 0.05 eV wide. Within that stretch it comes nearest at 1.32 eV, where ε is 1.6 + 18i along a, −0.75 + 18i along b and −1.6 + 16i along c."]}, "run_times": {"this_property": ["r²SCAN single point with independent-particle optics (6 atoms, 432 k-points, 216-point k-mesh for the optics, 96 bands, k·p interpolation between the k-points): 56 s on 4 vCPUs (AMD EPYC)."]}}